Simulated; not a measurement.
{"formula": "Y4GaSb", "space_group": "C2/c", "property": "a calculation that gave no result", "of": {"calculation": "the spins' linear response", "settings": {"transition": "Curie", "functional": "r2SCAN"}}, "method": {"name": "the spins' linear response, for the crystal as relaxed in r²SCAN", "program": "dft"}, "notes": ["The remaining notes are on the crystal's structure and ground state.", "r²SCAN can give a metal moments that are too large, or that the real one lacks, and can choose the wrong order."], "structure": {"cell": {"a": 9.088, "b": 13.577, "c": 6.38, "beta": 119.56}, "sites": [["Y", "8f", 0.1162, 0.1809, 0.0844], ["Y", "8f", 0.2057, 0.4279, 0.2962], ["Ga", "4e", 0, 1.0002, 0.25], ["Sb", "4e", 0, 0.6238, 0.25]], "relaxed_in": "r²SCAN", "starting_structure": "a calculated one from the Alexandria database"}, "ground_state": {"method": "r²SCAN", "program": "dft", "energy_above_hull_meV_per_atom": 88, "magnetic_order": "ferromagnetic"}, "notes_on_the_results": {"notes": ["The calculation in r²SCAN gave no ordering temperature. The response couldn't be completed, as happens where a moment dies on the finer mesh or the state is unstable, so there are no values."]}, "run_times": {"this_calculation": ["r²SCAN single point (12 atoms, 54 k-points, spin-polarised, light settings): 34 s on 4 vCPUs (Intel Xeon).", "r²SCAN single point with exchange couplings, stopped by an error (12 atoms, 288 k-points, spin-polarised): 6.0 min on 16 vCPUs (Intel Xeon).", "Together these used 97 vCPU-minutes."]}}